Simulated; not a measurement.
{"formula": "B13N2", "space_group": "C2/m", "property": "vacancy", "of": {"defect": "N vacancy", "charge": 0}, "method": {"name": "r²SCAN supercell, relaxed in a fixed cell", "program": "dft", "known_error": "In 25 pure metals the vacancy's energy was 0.3 eV from the measured one on average and up to 1.1 eV off; no alloy or metallic compound was checked, and of magnetic compounds only two oxides, whose O vacancies were 0.3 and 0.9 eV too high."}, "notes": ["An element's sites are numbered in the order in which the structure lists them.", "The remaining notes are on the crystal's structure and ground state.", "r²SCAN can give a metal moments that are too large, or that the real one lacks, and can choose the wrong order."], "caution": "The crystal's structure or ground state is in some doubt; see the notes after the results.", "values": {"formation_energy_with_its_atom_put_in_its_element_eV": null, "element_as": null, "change_of_net_moment_muB": null}, "structure": {"cell": {"a": 8.856, "b": 5.451, "c": 9.544, "beta": 112.26}, "sites": [["B", "4i", 0.033, 0, 0.3386], ["B", "4i", 0.1696, 0, 0.6678], ["B", "4i", 0.2585, 0, 0.3019], ["B", "4i", 0.3317, 0, 0.8357], ["B", "4i", 0.4622, 0, 0.1577], ["B", "8j", 0.0363, 0.2607, 0.6], ["B", "8j", 0.0408, 0.2388, 0.0997], ["B", "8j", 0.1683, 0.3338, 0.0017], ["B", "8j", 0.1699, 0.1677, 0.5054], ["N", "4i", 0.0859, 0, 0.1988], ["N", "4i", 0.4229, 0, 0.3025]], "relaxed_in": "r²SCAN", "starting_structure": "a calculated one from the Materials Project"}, "ground_state": {"method": "r²SCAN", "program": "dft", "energy_above_hull_meV_per_atom": 103, "magnetic_order": "antiferromagnetic", "kind_of_order_is_decided_in_this_method": false}, "notes_on_the_results": {"notes": ["Its energy isn't settled. Of the 110 atoms over 5.1 Å away, it moves 2 by more than the 0.5 Å that is allowed. The largest such move is B's 0.59 Å, so the supercell may be too small for it, or the crystal unstable. The crystal itself has a lower form, into which the defect lets it relax. With the atom put back, the supercell of 180 atoms relaxes to 5 meV per atom under the crystal, or 0.85 eV in all. There B has moved furthest, by 0.66 Å, and to within 0.1 Å the space group is Cm. In a metal, so small a gain may come from the sampling of k-points. In a supercell of 180 atoms that repeats every 8.9 Å, the calculation gave −1.16 eV for the vacancy on N2, against N₂ molecules. The vacancy is set against the supercell relaxed without it, which lies 0.85 eV under the undistorted crystal. The cell's net moment changed by 5.00 μB. A lone vacancy's energy in this crystal may be very different, so nothing here counts as a value. A learned potential (PET-OMat) finds the crystal itself ready to distort, as DFT does, so DFT started from the undistorted crystal. Other minima weren't looked for, and one may be lower.", "The remaining notes are on the crystal's structure and ground state.", "The crystal's relaxation began in space group R-3m with 15 atoms in the primitive cell, and didn't keep that symmetry.", "The magnetic order is undecided, since the lowest states are too close to rank with confidence.", "Against the structure on which the magnetic orders were first compared, the lowest one's relaxation strains the crystal by up to 1.4% and shifts atoms by up to 0.47 Å.", "The ground state's Fermi level lies about 1.6 eV above a gap of about 1.3 eV, with 4 electrons between them for every 60 atoms."]}, "run_times": {"this_property": ["Choice of a supercell: 2 s on 16 vCPUs (AMD EPYC).", "The learned potential PET-OMat, relaxations of a supercell with a vacancy (179 atoms, 2 defect positions): 7.3 min on 16 vCPUs (AMD EPYC).", "r²SCAN relaxation in a fixed cell, 3 runs (12 k-points, spin-polarised): from 5.5 min to 7.2 min (both of those: 179 atoms, 17 steps) on 16 vCPUs (AMD EPYC), summing to 19 min.", "r²SCAN single point, 3 runs (spin-polarised): from 13 s (60 atoms, 36 k-points) to 13 min (179 atoms, 147 k-points) on 16 vCPUs (AMD EPYC), summing to 15 min.", "r²SCAN single point (180 atoms, 147 k-points, spin-polarised): 9.2 min on 32 vCPUs (AMD EPYC).", "Together these used 16 vCPU-hours.", "Its runs, timed or not, include those on the perfect crystal, but not any shared ones behind its element's energy."]}}